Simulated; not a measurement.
{"formula": "Cs3NaPu2Cl9", "space_group": "P-3m1", "property": "Bader charges", "method": {"name": "r²SCAN+U (U = 1 eV on Pu), with Bader's analysis of the density", "program": "our DFT code", "known_error": "In our tests on over 100 crystals, our DFT code's and VASP's mean charges of an element differed by 0.01 e in the median, and by about 0.3 e at most, in perchlorates, where our DFT code's match a calculation with all the electrons."}, "notes": ["A Bader charge is not an oxidation state: in a salt it's usually smaller, and in an alloy it also counts how the atoms share the space.", "Our own script averages the atoms' charges, and gives any maximum of the density on a bond between two like atoms of a non-metal or metalloid to those atoms.", "Electrons between the atoms, as in an electride, count as an atom's unless the density has a maximum there.", "The values leave out spin–orbit coupling.", "The remaining notes are on the crystal's structure and ground state.", "In our tests, r²SCAN+U put plutonium's dihalides, Pu₂Cl₅ and Pu₂Br₅ 40 to 110 meV per atom below mixtures of the metal and the trihalide. That is doubtful, since a study of the phase diagram of Pu and PuCl₃ found no lower chloride (Los Alamos report LADC-5728).", "The ground state's moments on plutonium are the spins alone, without the orbital moments that spin–orbit coupling brings. The real moments on plutonium, and their order, may be quite different, and in many such metals they vanish.", "r²SCAN+U can choose the wrong magnetic order, or give one to a crystal that really has none."], "caution": "The crystal's structure or ground state is in some doubt; see the notes after the results.", "structure": {"cell": {"a": 7.8, "c": 9.594}, "sites": [["Cs", "1a", 0, 0, 0], ["Cs", "2d", "1/3", "2/3", 0.3482], ["Na", "1b", 0, 0, 0.5], ["Pu", "2d", "1/3", "2/3", 0.8229], ["Cl", "3e", 0.5, 0, 0], ["Cl", "6i", 0.1644, 0.8356, 0.6674]], "relaxed_in": "r²SCAN+U (U = 1 eV on Pu)", "starting_structure": "a calculated one from the Alexandria database"}, "values": {"mean_charges_e": {"Cs": 0.9, "Na": 0.88, "Pu": 1.82, "Cl": -0.8}, "mean_basin_volumes_Å3": {"Cs": 41.8, "Na": 8.8, "Pu": 21.6, "Cl": 36.0}}, "ground_state": {"method": "r²SCAN+U", "program": "our DFT code", "energy_above_hull_meV_per_atom": 0, "magnetic_order": "antiferromagnetic", "kind_of_order_is_decided_in_this_method": false}, "notes_on_the_results": {"notes": ["The remaining notes are on the crystal's structure and ground state.", "The lowest calculated mixture of competing phases rests on the fitted energy of Pu, with which that metal's compounds can be off by 1 eV for each of its atoms. Alloys and other metal-rich compounds of Pu are left out in r²SCAN+U, and one of them might lower the mixture.", "The magnetic order is undecided, since the lowest states are too close to rank with confidence.", "An order of the f orbitals strains the crystal by up to 0.4% and shifts atoms by up to 0.03 Å, which is averaged out in the structure that is given.", "The ground state's Fermi level lies about 0.2 eV above a gap of about 0.9 eV, with 2 electrons between them for every 30 atoms, and about 0.1 eV below a gap of about 0.6 eV, with 2 holes between them for every 30 atoms.", "The crystal comes out as a metal with its U, which suits insulators: a U favours moments, and an order of charges or orbitals that would open a gap can be missed."]}, "run_times": {"this_property": ["Our DFT code, r²SCAN+U single point with Bader charges (30 atoms, 128 k-points, spin-polarised): 4.9 min on 16 vCPUs (Intel Xeon)."]}}